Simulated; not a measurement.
{"formula": "Y2Co2Si", "space_group": "C2/c", "property": "magnetocrystalline anisotropy and orbital moments", "method": {"name": "r²SCAN with spin–orbit coupling, in the projected form, by second variation, summed by tetrahedra, without the spins' canting", "program": "dft", "known_error": "On 20 ferromagnetic metals in our tests, given their measured structures and orders, it had the measured easy direction for 16 and the anisotropy constant within a factor of two for 10, but another order can reverse its sign. r²SCAN has no unique form for spins that can tilt. On 60 random magnets with small cells, in the DFT code but with smearing, older PAW data and coarser k-meshes, the spin–orbit part in its multicollinear form, which we trust less, differed from the projected form's by a median of 21%, and had the other sign for 6."}, "notes": ["The anisotropy is for 0 K, and includes the dipolar energy. We haven't tested the orbital moments against measurements.", "The remaining notes are on the crystal's structure and ground state.", "r²SCAN puts the magnetic metals Cr, Fe and Co too low in energy beside many of their compounds, so one that has been made can seem unstable, most of all where that element is among its competing phases.", "r²SCAN can give a metal moments that are too large, or that the real one lacks, and can choose the wrong order."], "values": {"anisotropy_constant_MJ_per_m3": 0.27, "anisotropy_energy_meV_per_magnetic_atom": 0.076, "easy_axis": "[1 0 −1]", "direction_is_clear_of_the_k_point_error": true, "orbital_moments_μB": {"spins along [1 0 −1]": {"Y": -0.003, "Co": 0.051}, "spins along [0.73 0 1]": {"Y": -0.007, "Co": 0.053}}}, "structure": {"cell": {"a": 8.992, "b": 5.416, "c": 7.482, "beta": 103.21}, "sites": [["Y", "8f", 0.1485, 0.1409, 0.1474], ["Co", "8f", 0.1387, 0.3607, 0.5025], ["Si", "4e", 0, 0.6171, 0.25]], "relaxed_in": "r²SCAN", "starting_structure": "a calculated one from the Alexandria database"}, "ground_state": {"method": "r²SCAN", "program": "dft", "energy_above_hull_meV_per_atom": 88, "magnetic_order": "antiferromagnetic"}, "notes_on_the_results": {"notes": ["In the calculated order, spins are parallel out to 2.91 Å, and opposed in all of the Co–Co pairs at 4.03 Å and in none at 4.63 Å. The real crystal's pattern can be another.", "Spin–orbit coupling is added to the collinear state by second variation. In r²SCAN the spin moments within atomic spheres are Y ±0.08, Co ±0.99 μB.", "The easiest direction is [1 0 −1]. Spins along [0.73 0 1] cost 0.076 meV per magnetic atom more, and along b, the hardest, 0.077. The barrier between the first two is K = 0.273 MJ/m³, to within about 0.013 from the k-points and how they are summed.", "In meV per magnetic atom, the energy along [0.73 0 1] less that along [1 0 −1] is made of +0.066 from spin–orbit coupling in second variation with smearing, +0.007 from removing the smearing and +0.003 from the dipolar fields between the atoms (without a sample's shape). Half the change in each element's spin–orbit energy is Y +0.027, Co +0.033, Si +0.002. That splits what two elements cause together equally between them, and would add up to the first part if second order were exact.", "Orbital moments are means over a site's atoms, projected on orthogonalised (Löwdin) atomic orbitals, in second variation, and positive where parallel to the atom's spin.", "The dipolar part is summed over the spin density of the run without spin–orbit coupling. It leaves out each atom's field on itself, taking an atom to be all the points that lie nearest to it. With touching spheres as the atoms, it would be +0.004 meV per magnetic atom, in place of +0.003.", "In its projected form, r²SCAN sees the spin density only along the direction that is being tested, so a tilt of the spins away from that direction has no exchange field. Symmetry lets the spins cant when they lie along some of these directions. The projected form leaves out the energy of that canting, which can exceed the whole anisotropy, and reverse its sign.", "The finest k-mesh has 1,960 points. The directions' energies are summed on it by tetrahedra, which have no smearing but converge more slowly with the k-mesh. The density, the spin and orbital moments and the elements' shares have a Gaussian smearing of 0.1 eV. The PAW data and the cutoff, of 561 eV, are the defaults of the DFT code."]}, "run_times": {"this_property": ["r²SCAN single point (10 atoms, 245 k-points, spin-polarised): 42 s on 8 vCPUs (Intel Xeon).", "NumPy and SciPy, dipolar sum over the spin density: 4 s on 8 vCPUs (Intel Xeon).", "r²SCAN single point with force-theorem magnetic anisotropy, continued from the converged state (10 atoms, 245 k-points, 1,960-point k-mesh for the non-self-consistent bands, spin-polarised): 6.1 min on 8 vCPUs (Intel Xeon).", "Together these used 55 vCPU-minutes."]}}